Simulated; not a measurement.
{"formula": "RbBr", "space_group": "Fm-3m", "property": "the optical frequencies, with the atoms that move in each", "method": {"name": "lattice dynamics at Γ, starting from the crystal as relaxed in revTPSS", "program": "VASP 6.6.1", "run_in": "revTPSS", "as_run": ["VASP calculated the vibrations at Γ from displacements in revTPSS, for the relaxed crystal."], "in_general": "The harmonic frequencies at the zone centre of the primitive cell are calculated in the ground state's own method and magnetic order, for a metal or an insulator. They leave out the longitudinal shift, anharmonicity and the rest of the zone, so they can't show that a crystal is stable. Against 15 or more crystals' measurements, r²SCAN's and HSE06's highest frequency was typically 2 or 3% off, more if soft. Our DFT code gives the force constants, or VASP the forces on displaced atoms, from which our own scripts take them. The scripts impose the crystal's symmetry and the acoustic sum rule, and find the modes."}, "notes": ["VASP calculated the vibrations at Γ from displacements in revTPSS, for the relaxed crystal."], "structure": {"cell": {"a": 6.999}, "sites": [["Rb", "4a", 0, 0, 0], ["Br", "4b", 0.5, 0.5, 0.5]], "relaxed_in": "revTPSS", "starting_structure": "a measured one from the Crystallography Open Database"}, "values": {"lowest_optical_vibration_at_Γ_in_cm⁻¹": 77, "highest_vibration_at_Γ_without_the_longitudinal_shift_in_cm⁻¹": 77}, "notes_on_the_results": {"notes": ["Optical vibrations at Γ in cm⁻¹: 77 (×3). Its kinetic energy is 52% Br and 48% Rb. In a polar crystal these are the transverse frequencies.", "Each element's frequency in cm⁻¹, if one of its atoms moved in every primitive cell, all in step, with the other atoms held, as a root mean square over sites and directions: Rb 54 and Br 55. The root mean square of all the frequencies at Γ, with the three acoustic ones as zero, is 55 cm⁻¹."]}, "run_times": {"this_calculation": ["VASP, revTPSS forces in one displaced cell for Γ phonons, 2 runs (2 atoms, 5×5×5 k-mesh): 31 to 45 s each on 16 vCPUs (AMD EPYC)."]}}